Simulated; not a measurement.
{"formula": "K3Ce2ZrSe6", "space_group": "C2/m", "property": "band gap", "method": {"name": "HSE06, without phonons or spin–orbit coupling", "program": "dft", "known_error": "We have no test on such magnets, and in our tests on 44 magnetic insulators of 3d metals HSE06 missed the measured gap by 0.7 eV on average."}, "notes": ["Whether the gap is direct is judged in the zone of the magnetic cell, which is twice as large as the crystal's primitive cell and folds its bands.", "The remaining notes are on the crystal's structure and ground state.", "r²SCAN leaves the 4f electron of trivalent Ce at the Fermi level, which can make an insulator a metal. A partly filled 4f shell has several states in r²SCAN, and a calculation can end in one that is up to 0.1 eV per atom above the lowest.", "r²SCAN+rVV10 can choose the wrong magnetic order, or give one to a crystal that really has none."], "structure": {"cell": {"a": 7.378, "b": 12.601, "c": 7.943, "beta": 107.51}, "sites": [["K", "2a", 0, 0, 0], ["K", "4g", 0, 0.3304, 0], ["Ce", "4h", 0, 0.1707, 0.5], ["Zr", "2d", 0, 0.5, 0.5], ["Se", "4i", 0.2584, 0, 0.706], ["Se", "8j", 0.2304, 0.343, 0.7123]], "relaxed_in": "r²SCAN+rVV10", "starting_structure": "a calculated one from the Alexandria database"}, "values": {"band_gap_eV": 0.61, "gap_type": "indirect, but nearly direct", "least_direct_gap_eV": 0.62}, "ground_state": {"method": "r²SCAN+rVV10", "program": "dft", "energy_above_hull_meV_per_atom": 36, "band_gap_eV": 0.15, "magnetic_order": "antiferromagnetic"}, "run_times": {"this_property": ["HSE06 single point with band energies, with its SCF unconverged, 2 runs (24 atoms, 12 k-points, spin-polarised): 3.7 min (bands at 4 k-points) and 6.5 min (bands at 7 k-points) on 32 vCPUs (Intel Xeon).", "HSE06 single point with band energies, 3 runs (24 atoms, 12 k-points, spin-polarised): from 17 min (bands at 4 k-points) to 36 min (bands at 7 k-points) on 32 vCPUs (Intel Xeon), summing to 72 min.", "PBEsol+U single point, 2 runs (24 atoms, 4 k-points, spin-polarised): 62 s to 2.2 min each on 4 vCPUs (Intel Xeon).", "PBEsol+U search for the lowest filling of the orbitals (24 atoms, 4 k-points, spin-polarised, light settings): 2.4 min on 4 vCPUs (Intel Xeon).", "Together these used 44 vCPU-hours."]}}